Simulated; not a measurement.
{"material": "amorphous Ga₀.₈La₀.₂O₀.₉₁N₀.₃₉ on GaN", "family": "amorphous insulators on GaN and silicon carbide", "design": {"channel": "GaN", "host": "Ga", "guest": "La", "share": 0.2, "nitrogen": 0.3}, "what": "one periodic stack of amorphous Ga₀.₈La₀.₂O₀.₉₁N₀.₃₉ and GaN(0001), with two interfaces", "formula": "Ga164La11H18N143O57", "method": "Quenched from the melt with the learned potential PET-MAD, and partly relaxed in r²SCAN with the channel's inner planes held. The barriers use this stack's line-up, HSE06 edges for the channel, and dielectric-dependent PBE0 edges for the vibrating glass. The channel is two mirrored halves, whose backs are capped with hydrogen and face each other across a gap.", "check_against_measurements": {"summary": "Barriers for holes were compared with 18 photoemission values from three groups, mostly of simple oxides on GaN. A change of insulator within one group's values was 0.63 eV off, against 1.03 eV for predicting no change, but among the metal oxides alone it was hardly better than predicting no change. Barriers for electrons failed the same check (1.6 eV off, no better than no change), and oxynitrides, the interface's own dipole and the other properties are unchecked.", "properties": {"barrier for holes": {"bar": "missed, with an error in a change of 0.63 eV, where 0.5 was allowed and predicting no change gives 1.03", "least_change_taken_as_resolved": "0.65 eV"}}, "failed": {"barrier for electrons": "an error in a change of 1.63 eV, against a bar of 0.50 and 1.60 for predicting no change"}}, "known_limit": "Against 12 measured cases on GaN and SiC, ten of this method's conduction edges were within about 0.8 eV, as often high as low. MgO's was about 3 eV too low, and that of an oxide of Al and Ti 1.5 eV too high. So a change in the barrier for electrons between insulators was no better than predicting none.", "caveats": ["By our own rule, a cell is partly crystallised if its cations' strongest Bragg peak is over half a perfect crystal's. Glassy ones have 0.15 to 0.4 of it, and some lie between.", "The hybrid's gaps of these glasses can miss those of real films by about 2 eV either way. Silica's is 9.9 eV against a measured 8.9 (Afanas'ev and Stesmans, 2000), and MgO's barriers on GaN are 2.3 eV for holes and 0.1 for electrons, against a measured 1.2 and 2.8 (Supardan and colleagues, 2019)."], "against_photoemission": "This very pair wasn't compared. In the check's Ga₂O₃ on GaN, the insulator's conduction edge over the channel's valence edge is 0.38 eV below one group's measured value, and the barrier for holes is within 0.1 eV of one group's measured value. Nitrogen moves the valence edge, and this design may miss by another amount.", "quench_ps": 13.8, "partly_crystallised": false, "strongest_bragg_peak_of_the_cations": 0.194, "barriers_ev": {"electrons": 0.505, "holes": -0.058}, "r2scan_gap_at_one_k_point_ev": 1.358, "largest_force_left_ev_angstrom": 0.1, "structure_from_learned_potential": {"lattice_angstrom": [[9.567, 5.524, 0.0], [-9.567, 5.524, 0.0], [0.0, 0.0, 47.83]], "sites_fractional": [["Ga", 0.9947, 0.4955, 0.5838], ["Ga", 0.1637, 0.8305, 0.5863], ["Ga", 0.9979, 0.9998, 0.5847], ["Ga", 0.1685, 0.3348, 0.5893], ["Ga", 0.3244, 0.6611, 0.5855], ["Ga", 0.3305, 0.1631, 0.5891], ["Ga", 0.4981, 0.5038, 0.5873], ["Ga", 0.6631, 0.8324, 0.5891], ["Ga", 0.494, 0.9934, 0.5876], ["Ga", 0.6565, 0.3225, 0.5851], ["Ga", 0.8288, 0.6661, 0.5824], ["Ga", 0.8287, 0.1653, 0.5869], ["N", 0.1611, 0.6646, 0.5721], ["N", 0.3308, 0.9974, 0.5736], ["N", 0.1657, 0.1679, 0.5743], ["N", 0.3299, 0.4981, 0.5731], ["N", 0.496, 0.8282, 0.5746], ["N", 0.495, 0.3338, 0.5742], ["N", 0.6632, 0.6694, 0.573], ["N", 0.8286, 0.9965, 0.5733], ["N", 0.6587, 0.1588, 0.5727], ["N", 0.8246, 0.4936, 0.5725], ["N", 0.999, 0.8328, 0.5723], ["N", 0.0009, 0.3308, 0.5738], ["Ga", 0.1664, 0.667, 0.5317], ["Ga", 0.3335, 0.0004, 0.5328], ["Ga", 0.1675, 0.1679, 0.533], ["Ga", 0.3325, 0.4991, 0.5325], ["Ga", 0.5003, 0.8331, 0.5329], ["Ga", 0.4987, 0.3334, 0.5329], ["Ga", 0.6651, 0.6675, 0.5321], ["Ga", 0.832, 0.999, 0.5325], ["Ga", 0.6656, 0.1652, 0.5321], ["Ga", 0.832, 0.4986, 0.5315], ["Ga", 0.001, 0.834, 0.5316], ["Ga", 0.0009, 0.3322, 0.5326], ["N", 0.0, 0.5, 0.5189], ["N", 0.1667, 0.8333, 0.5189], ["N", 0.0, 0.0, 0.5189], ["N", 0.1667, 0.3333, 0.5189], ["N", 0.3333, 0.6667, 0.5189], ["N", 0.3333, 0.1667, 0.5189], ["N", 0.5, 0.5, 0.5189], ["N", 0.6667, 0.8333, 0.5189], ["N", 0.5, 0.0, 0.5189], ["N", 0.6667, 0.3333, 0.5189], ["N", 0.8333, 0.6667, 0.5189], ["N", 0.8333, 0.1667, 0.5189], ["Ga", 0.0, 0.5, 0.478], ["Ga", 0.1667, 0.8333, 0.478], ["Ga", 0.0, 0.0, 0.478], ["Ga", 0.1667, 0.3333, 0.478], ["Ga", 0.3333, 0.6667, 0.478], ["Ga", 0.3333, 0.1667, 0.478], ["Ga", 0.5, 0.5, 0.478], ["Ga", 0.6667, 0.8333, 0.478], ["Ga", 0.5, 0.0, 0.478], ["Ga", 0.6667, 0.3333, 0.478], ["Ga", 0.8333, 0.6667, 0.478], ["Ga", 0.8333, 0.1667, 0.478], ["N", 0.1667, 0.6667, 0.4646], ["N", 0.3333, 1.0, 0.4646], ["N", 0.1667, 0.1667, 0.4646], ["N", 0.3333, 0.5, 0.4646], ["N", 0.5, 0.8333, 0.4646], ["N", 0.5, 0.3333, 0.4646], ["N", 0.6667, 0.6667, 0.4646], ["N", 0.8333, 1.0, 0.4646], ["N", 0.6667, 0.1667, 0.4646], ["N", 0.8333, 0.5, 0.4646], ["N", 0.0, 0.8333, 0.4646], ["N", 1.0, 0.3333, 0.4646], ["Ga", 0.1667, 0.6667, 0.4237], ["Ga", 0.3333, 1.0, 0.4237], ["Ga", 0.1667, 0.1667, 0.4237], ["Ga", 0.3333, 0.5, 0.4237], ["Ga", 0.5, 0.8333, 0.4237], ["Ga", 0.5, 0.3333, 0.4237], ["Ga", 0.6667, 0.6667, 0.4237], ["Ga", 0.8333, 1.0, 0.4237], ["Ga", 0.6667, 0.1667, 0.4237], ["Ga", 0.8333, 0.5, 0.4237], ["Ga", 0.0, 0.8333, 0.4237], ["Ga", 1.0, 0.3333, 0.4237], ["N", 0.0, 0.5, 0.4103], ["N", 0.1667, 0.8333, 0.4103], ["N", 0.0, 0.0, 0.4103], ["N", 0.1667, 0.3333, 0.4103], ["N", 0.3333, 0.6667, 0.4103], ["N", 0.3333, 0.1667, 0.4103], ["N", 0.5, 0.5, 0.4103], ["N", 0.6667, 0.8333, 0.4103], ["N", 0.5, 0.0, 0.4103], ["N", 0.6667, 0.3333, 0.4103], ["N", 0.8333, 0.6667, 0.4103], ["N", 0.8333, 0.1667, 0.4103], ["Ga", 0.0, 0.5, 0.3694], ["Ga", 0.1667, 0.8333, 0.3694], ["Ga", 0.0, 0.0, 0.3694], ["Ga", 0.1667, 0.3333, 0.3694], ["Ga", 0.3333, 0.6667, 0.3694], ["Ga", 0.3333, 0.1667, 0.3694], ["Ga", 0.5, 0.5, 0.3694], ["Ga", 0.6667, 0.8333, 0.3694], ["Ga", 0.5, 0.0, 0.3694], ["Ga", 0.6667, 0.3333, 0.3694], ["Ga", 0.8333, 0.6667, 0.3694], ["Ga", 0.8333, 0.1667, 0.3694], ["N", 0.1667, 0.6667, 0.356], ["N", 0.3333, 1.0, 0.356], ["N", 0.1667, 0.1667, 0.356], ["N", 0.3333, 0.5, 0.356], ["N", 0.5, 0.8333, 0.356], ["N", 0.5, 0.3333, 0.356], ["N", 0.6667, 0.6667, 0.356], ["N", 0.8333, 1.0, 0.356], ["N", 0.6667, 0.1667, 0.356], ["N", 0.8333, 0.5, 0.356], ["N", 0.0, 0.8333, 0.356], ["N", 1.0, 0.3333, 0.356], ["H", 0.3333, 1.0, 0.3347], ["H", 0.1667, 0.1667, 0.3347], ["H", 0.3333, 0.5, 0.3347], ["H", 0.5, 0.8333, 0.3347], ["H", 0.6667, 0.6667, 0.3347], ["H", 0.6667, 0.1667, 0.3347], ["H", 0.8333, 0.5, 0.3347], ["H", 0.0, 0.8333, 0.3347], ["H", 1.0, 0.3333, 0.3347], ["Ga", 0.0027, 0.5002, 0.0027], ["Ga", 0.168, 0.8371, 0.9988], ["Ga", 0.9937, 0.9944, 0.9968], ["Ga", 0.1706, 0.3325, 0.9984], ["Ga", 0.3306, 0.6659, 0.0019], ["Ga", 0.3296, 0.1642, 0.0013], ["Ga", 0.4999, 0.5035, 0.0018], ["Ga", 0.6628, 0.8308, 0.9998], ["Ga", 0.5014, 0.0002, 0.0011], ["Ga", 0.6584, 0.3299, 0.0013], ["Ga", 0.8341, 0.6677, 0.0028], ["Ga", 0.8326, 0.1666, 0.0022], ["N", 0.1665, 0.671, 0.0137], ["N", 0.334, 0.9987, 0.0135], ["N", 0.1598, 0.1605, 0.0125], ["N", 0.3305, 0.4997, 0.0141], ["N", 0.4985, 0.8327, 0.0137], ["N", 0.4941, 0.3333, 0.0141], ["N", 0.6675, 0.6685, 0.0144], ["N", 0.8312, 0.9963, 0.0133], ["N", 0.6647, 0.167, 0.0142], ["N", 0.8319, 0.4972, 0.0139], ["N", 0.0029, 0.8354, 0.0131], ["N", 0.0036, 0.3333, 0.0133], ["Ga", 0.1671, 0.6682, 0.0547], ["Ga", 0.3334, 0.9995, 0.0544], ["Ga", 0.1649, 0.1655, 0.0536], ["Ga", 0.3324, 0.4992, 0.0546], ["Ga", 0.5005, 0.8335, 0.0546], ["Ga", 0.4991, 0.3333, 0.0548], ["Ga", 0.6666, 0.6673, 0.0549], ["Ga", 0.8337, 0.9988, 0.054], ["Ga", 0.6664, 0.1667, 0.0548], ["Ga", 0.833, 0.4994, 0.0548], ["Ga", 0.0015, 0.835, 0.0541], ["Ga", 0.0013, 0.3331, 0.0544], ["N", 0.0, 0.5, 0.0677], ["N", 0.1667, 0.8333, 0.0677], ["N", 0.0, 0.0, 0.0677], ["N", 0.1667, 0.3333, 0.0677], ["N", 0.3333, 0.6667, 0.0677], ["N", 0.3333, 0.1667, 0.0677], ["N", 0.5, 0.5, 0.0677], ["N", 0.6667, 0.8333, 0.0677], ["N", 0.5, 0.0, 0.0677], ["N", 0.6667, 0.3333, 0.0677], ["N", 0.8333, 0.6667, 0.0677], ["N", 0.8333, 0.1667, 0.0677], ["Ga", 0.0, 0.5, 0.1086], ["Ga", 0.1667, 0.8333, 0.1086], ["Ga", 0.0, 0.0, 0.1086], ["Ga", 0.1667, 0.3333, 0.1086], ["Ga", 0.3333, 0.6667, 0.1086], ["Ga", 0.3333, 0.1667, 0.1086], ["Ga", 0.5, 0.5, 0.1086], ["Ga", 0.6667, 0.8333, 0.1086], ["Ga", 0.5, 0.0, 0.1086], ["Ga", 0.6667, 0.3333, 0.1086], ["Ga", 0.8333, 0.6667, 0.1086], ["Ga", 0.8333, 0.1667, 0.1086], ["N", 0.1667, 0.6667, 0.122], ["N", 0.3333, 1.0, 0.122], ["N", 0.1667, 0.1667, 0.122], ["N", 0.3333, 0.5, 0.122], ["N", 0.5, 0.8333, 0.122], ["N", 0.5, 0.3333, 0.122], ["N", 0.6667, 0.6667, 0.122], ["N", 0.8333, 1.0, 0.122], ["N", 0.6667, 0.1667, 0.122], ["N", 0.8333, 0.5, 0.122], ["N", 0.0, 0.8333, 0.122], ["N", 1.0, 0.3333, 0.122], ["Ga", 0.1667, 0.6667, 0.1629], ["Ga", 0.3333, 1.0, 0.1629], ["Ga", 0.1667, 0.1667, 0.1629], ["Ga", 0.3333, 0.5, 0.1629], ["Ga", 0.5, 0.8333, 0.1629], ["Ga", 0.5, 0.3333, 0.1629], ["Ga", 0.6667, 0.6667, 0.1629], ["Ga", 0.8333, 1.0, 0.1629], ["Ga", 0.6667, 0.1667, 0.1629], ["Ga", 0.8333, 0.5, 0.1629], ["Ga", 0.0, 0.8333, 0.1629], ["Ga", 1.0, 0.3333, 0.1629], ["N", 0.0, 0.5, 0.1763], ["N", 0.1667, 0.8333, 0.1763], ["N", 0.0, 0.0, 0.1763], ["N", 0.1667, 0.3333, 0.1763], ["N", 0.3333, 0.6667, 0.1763], ["N", 0.3333, 0.1667, 0.1763], ["N", 0.5, 0.5, 0.1763], ["N", 0.6667, 0.8333, 0.1763], ["N", 0.5, 0.0, 0.1763], ["N", 0.6667, 0.3333, 0.1763], ["N", 0.8333, 0.6667, 0.1763], ["N", 0.8333, 0.1667, 0.1763], ["Ga", 0.0, 0.5, 0.2172], ["Ga", 0.1667, 0.8333, 0.2172], ["Ga", 0.0, 0.0, 0.2172], ["Ga", 0.1667, 0.3333, 0.2172], ["Ga", 0.3333, 0.6667, 0.2172], ["Ga", 0.3333, 0.1667, 0.2172], ["Ga", 0.5, 0.5, 0.2172], ["Ga", 0.6667, 0.8333, 0.2172], ["Ga", 0.5, 0.0, 0.2172], ["Ga", 0.6667, 0.3333, 0.2172], ["Ga", 0.8333, 0.6667, 0.2172], ["Ga", 0.8333, 0.1667, 0.2172], ["N", 0.1667, 0.6667, 0.2306], ["N", 0.3333, 1.0, 0.2306], ["N", 0.1667, 0.1667, 0.2306], ["N", 0.3333, 0.5, 0.2306], ["N", 0.5, 0.8333, 0.2306], ["N", 0.5, 0.3333, 0.2306], ["N", 0.6667, 0.6667, 0.2306], ["N", 0.8333, 1.0, 0.2306], ["N", 0.6667, 0.1667, 0.2306], ["N", 0.8333, 0.5, 0.2306], ["N", 0.0, 0.8333, 0.2306], ["N", 1.0, 0.3333, 0.2306], ["H", 0.3333, 1.0, 0.2519], ["H", 0.1667, 0.1667, 0.2519], ["H", 0.3333, 0.5, 0.2519], ["H", 0.5, 0.8333, 0.2519], ["H", 0.6667, 0.6667, 0.2519], ["H", 0.6667, 0.1667, 0.2519], ["H", 0.8333, 0.5, 0.2519], ["H", 0.0, 0.8333, 0.2519], ["H", 1.0, 0.3333, 0.2519], ["N", 0.4998, 0.2468, 0.7102], ["N", 0.6741, 0.6621, 0.8532], ["O", 0.9773, 0.624, 0.8142], ["O", 0.2318, 0.6187, 0.8501], ["Ga", 0.5693, 0.4666, 0.848], ["Ga", 0.6014, 0.6993, 0.8881], ["Ga", 0.4707, 0.6629, 0.9447], ["O", 0.4801, 0.0755, 0.8095], ["Ga", 0.4145, 0.4115, 0.7663], ["Ga", 0.3119, 0.9847, 0.6431], ["Ga", 0.2939, 0.9973, 0.8175], ["La", 0.6652, 0.6453, 0.6655], ["Ga", 0.9903, 0.8229, 0.6378], ["Ga", 0.164, 0.6633, 0.8187], ["Ga", 0.2792, 0.8804, 0.7564], ["N", 0.3648, 0.259, 0.7917], ["O", 0.1665, 0.5191, 0.7396], ["Ga", 0.8357, 0.4654, 0.8315], ["N", 0.566, 0.39, 0.8876], ["La", 0.6004, 0.011, 0.7745], ["Ga", 0.016, 0.3265, 0.8114], ["O", 0.6703, 0.852, 0.6301], ["N", 0.1514, 0.818, 0.6269], ["Ga", 0.1844, 0.7733, 0.6955], ["Ga", 0.8469, 0.0174, 0.6391], ["Ga", 0.9874, 0.5061, 0.8938], ["La", 0.3652, 0.8381, 0.8754], ["N", 0.2125, 0.966, 0.781], ["O", 0.0744, 0.9205, 0.8989], ["O", 0.8889, 0.5602, 0.8685], ["Ga", 0.4685, 0.0678, 0.7011], ["O", 0.887, 0.1488, 0.7917], ["O", 0.2624, 0.1041, 0.8473], ["Ga", 0.7893, 0.7897, 0.9443], ["O", 0.5654, 0.0889, 0.8679], ["O", 0.2017, 0.1746, 0.6825], ["Ga", 0.2287, 0.0884, 0.8871], ["O", 0.8398, 0.4738, 0.9173], ["O", 0.7563, 0.0526, 0.9128], ["O", 0.2172, 0.8399, 0.8393], ["Ga", 0.3031, 0.6139, 0.7664], ["Ga", 0.9004, 0.4793, 0.6895], ["La", 0.9389, 0.7975, 0.8563], ["N", 0.0931, 0.2339, 0.8315], ["Ga", 0.9507, 0.0587, 0.8181], ["Ga", 0.2814, 0.2568, 0.648], ["O", 0.8288, 0.6628, 0.6219], ["Ga", 0.2705, 0.2568, 0.8252], ["O", 0.7714, 0.5071, 0.6699], ["O", 0.9778, 0.5042, 0.6226], ["N", 0.9641, 0.9627, 0.956], ["O", 0.6593, 0.2624, 0.7682], ["N", 0.3734, 0.0736, 0.9065], ["Ga", 0.1674, 0.6688, 0.9458], ["O", 0.8486, 0.3056, 0.6752], ["N", 0.0362, 0.032, 0.7558], ["O", 0.2755, 0.7507, 0.7843], ["O", 0.8383, 0.664, 0.9636], ["O", 0.595, 0.4719, 0.7559], ["Ga", 0.9088, 0.0955, 0.7543], ["Ga", 0.5486, 0.2635, 0.7979], ["Ga", 0.4839, 0.7161, 0.7076], ["N", 0.6179, 0.0562, 0.6789], ["Ga", 0.5268, 0.2078, 0.885], ["O", 0.9788, 0.9763, 0.6241], ["O", 0.9644, 0.9028, 0.8127], ["O", 0.5686, 0.8341, 0.8672], ["O", 0.6557, 0.3528, 0.9633], ["O", 0.8867, 0.3314, 0.8353], ["O", 0.4675, 0.968, 0.6272], ["O", 0.8808, 0.7113, 0.7646], ["N", 0.9484, 0.2168, 0.7243], ["O", 0.7353, 0.953, 0.7461], ["Ga", 0.1354, 0.6441, 0.641], ["O", 0.4979, 0.5285, 0.9638], ["N", 0.8182, 0.1534, 0.6251], ["Ga", 0.2274, 0.1393, 0.7641], ["O", 0.8338, 0.9659, 0.8484], ["O", 0.6343, 0.8479, 0.8011], ["N", 0.7631, 0.716, 0.9079], ["O", 0.9262, 0.8042, 0.6732], ["N", 0.4459, 0.7099, 0.6703], ["Ga", 0.0724, 0.903, 0.9377], ["La", 0.2389, 0.4461, 0.8748], ["Ga", 0.6369, 0.3508, 0.7361], ["O", 0.826, 0.4543, 0.7251], ["Ga", 0.3605, 0.5431, 0.6449], ["O", 0.2144, 0.3583, 0.6286], ["O", 0.3844, 0.4128, 0.8454], ["O", 0.5115, 0.0041, 0.9607], ["Ga", 0.3673, 0.2979, 0.7028], ["N", 0.2973, 0.9499, 0.6823], ["O", 0.3371, 0.1506, 0.9629], ["Ga", 0.8134, 0.1444, 0.695], ["O", 0.1133, 0.4945, 0.7947], ["N", 0.6436, 0.823, 0.959], ["La", 0.4098, 0.3464, 0.9334], ["La", 0.0029, 0.1945, 0.932], ["La", 0.9741, 0.5642, 0.761], ["N", 0.3309, 0.1483, 0.628], ["Ga", 0.1322, 0.349, 0.7286], ["N", 0.2787, 0.3112, 0.7373], ["Ga", 0.8139, 0.4936, 0.634], ["Ga", 0.5382, 0.8888, 0.6534], ["La", 0.7857, 0.1312, 0.8681], ["O", 0.9963, 0.3456, 0.8934], ["O", 0.6728, 0.3186, 0.6246], ["O", 0.1877, 0.3231, 0.9603], ["La", 0.0225, 0.9875, 0.7022], ["O", 0.4181, 0.5604, 0.7826], ["O", 0.2074, 0.2321, 0.9015], ["O", 0.4482, 0.7448, 0.7426], ["O", 0.6292, 0.6827, 0.712], ["O", 0.1335, 0.7718, 0.7326], ["Ga", 0.3669, 0.0202, 0.9444], ["N", 0.0869, 0.6043, 0.6789], ["O", 0.3183, 0.6653, 0.9624], ["La", 0.667, 0.7183, 0.7609], ["O", 0.8237, 0.1559, 0.9642], ["N", 0.6496, 0.3936, 0.825], ["O", 0.0055, 0.5224, 0.9634], ["Ga", 0.6735, 0.0038, 0.9468], ["O", 0.5091, 0.5511, 0.6245], ["O", 0.1558, 0.6499, 0.9075], ["N", 0.1898, 0.8484, 0.9564], ["O", 0.8628, 0.0229, 0.6774], ["O", 0.2822, 0.6342, 0.6239], ["O", 0.4011, 0.4239, 0.6723], ["Ga", 0.7423, 0.5415, 0.8969], ["Ga", 0.7107, 0.1979, 0.6476], ["Ga", 0.8266, 0.4933, 0.9542], ["O", 0.4433, 0.9909, 0.7386], ["Ga", 0.6562, 0.806, 0.8357], ["Ga", 0.0141, 0.8777, 0.7772], ["N", 0.4295, 0.5997, 0.9078]]}, "structure_after_r2scan": {"lattice_angstrom": [[9.567, 5.524, 0.0], [-9.567, 5.524, 0.0], [0.0, 0.0, 47.83]], "sites_fractional": [["Ga", 0.9973, 0.4967, 0.584], ["Ga", 0.1661, 0.8312, 0.5863], ["Ga", 0.9997, 0.0001, 0.5844], ["Ga", 0.1714, 0.3356, 0.5894], ["Ga", 0.3268, 0.6616, 0.5857], ["Ga", 0.3327, 0.1637, 0.589], ["Ga", 0.5003, 0.5052, 0.5874], ["Ga", 0.6651, 0.8331, 0.589], ["Ga", 0.4964, 0.9942, 0.5876], ["Ga", 0.6592, 0.3241, 0.5853], ["Ga", 0.831, 0.6668, 0.5827], ["Ga", 0.8309, 0.1661, 0.5866], ["N", 0.1635, 0.6653, 0.5721], ["N", 0.333, 0.9981, 0.5734], ["N", 0.1676, 0.1684, 0.5741], ["N", 0.3322, 0.4988, 0.573], ["N", 0.4979, 0.8288, 0.5744], ["N", 0.4976, 0.3351, 0.5742], ["N", 0.6659, 0.6705, 0.5728], ["N", 0.8304, 0.997, 0.573], ["N", 0.6606, 0.1602, 0.5727], ["N", 0.8273, 0.4949, 0.5724], ["N", 0.0011, 0.8332, 0.5722], ["N", 0.0035, 0.3322, 0.5737], ["Ga", 0.1668, 0.6671, 0.5318], ["Ga", 0.3338, 0.0004, 0.5328], ["Ga", 0.1677, 0.1681, 0.5331], ["Ga", 0.3327, 0.4992, 0.5326], ["Ga", 0.5003, 0.8331, 0.533], ["Ga", 0.4991, 0.3336, 0.5331], ["Ga", 0.6655, 0.6676, 0.5323], ["Ga", 0.8322, 0.999, 0.5326], ["Ga", 0.6656, 0.1653, 0.5323], ["Ga", 0.8322, 0.4987, 0.5317], ["Ga", 0.0011, 0.834, 0.5317], ["Ga", 0.0014, 0.3325, 0.5328], ["N", 0.0, 0.5, 0.5189], ["N", 0.1667, 0.8333, 0.5189], ["N", 0.0, 0.0, 0.5189], ["N", 0.1667, 0.3333, 0.5189], ["N", 0.3333, 0.6667, 0.5189], ["N", 0.3333, 0.1667, 0.5189], ["N", 0.5, 0.5, 0.5189], ["N", 0.6667, 0.8333, 0.5189], ["N", 0.5, 0.0, 0.5189], ["N", 0.6667, 0.3333, 0.5189], ["N", 0.8333, 0.6667, 0.5189], ["N", 0.8333, 0.1667, 0.5189], ["Ga", 0.0, 0.5, 0.478], ["Ga", 0.1667, 0.8333, 0.478], ["Ga", 0.0, 0.0, 0.478], ["Ga", 0.1667, 0.3333, 0.478], ["Ga", 0.3333, 0.6667, 0.478], ["Ga", 0.3333, 0.1667, 0.478], ["Ga", 0.5, 0.5, 0.478], ["Ga", 0.6667, 0.8333, 0.478], ["Ga", 0.5, 0.0, 0.478], ["Ga", 0.6667, 0.3333, 0.478], ["Ga", 0.8333, 0.6667, 0.478], ["Ga", 0.8333, 0.1667, 0.478], ["N", 0.1667, 0.6667, 0.4646], ["N", 0.3333, 1.0, 0.4646], ["N", 0.1667, 0.1667, 0.4646], ["N", 0.3333, 0.5, 0.4646], ["N", 0.5, 0.8333, 0.4646], ["N", 0.5, 0.3333, 0.4646], ["N", 0.6667, 0.6667, 0.4646], ["N", 0.8333, 1.0, 0.4646], ["N", 0.6667, 0.1667, 0.4646], ["N", 0.8333, 0.5, 0.4646], ["N", 0.0, 0.8333, 0.4646], ["N", 1.0, 0.3333, 0.4646], ["Ga", 0.1667, 0.6667, 0.4237], ["Ga", 0.3333, 1.0, 0.4237], ["Ga", 0.1667, 0.1667, 0.4237], ["Ga", 0.3333, 0.5, 0.4237], ["Ga", 0.5, 0.8333, 0.4237], ["Ga", 0.5, 0.3333, 0.4237], ["Ga", 0.6667, 0.6667, 0.4237], ["Ga", 0.8333, 1.0, 0.4237], ["Ga", 0.6667, 0.1667, 0.4237], ["Ga", 0.8333, 0.5, 0.4237], ["Ga", 0.0, 0.8333, 0.4237], ["Ga", 1.0, 0.3333, 0.4237], ["N", 0.0, 0.5, 0.4103], ["N", 0.1667, 0.8333, 0.4103], ["N", 0.0, 0.0, 0.4103], ["N", 0.1667, 0.3333, 0.4103], ["N", 0.3333, 0.6667, 0.4103], ["N", 0.3333, 0.1667, 0.4103], ["N", 0.5, 0.5, 0.4103], ["N", 0.6667, 0.8333, 0.4103], ["N", 0.5, 0.0, 0.4103], ["N", 0.6667, 0.3333, 0.4103], ["N", 0.8333, 0.6667, 0.4103], ["N", 0.8333, 0.1667, 0.4103], ["Ga", 0.0, 0.5, 0.3694], ["Ga", 0.1667, 0.8333, 0.3694], ["Ga", 0.0, 0.0, 0.3694], ["Ga", 0.1667, 0.3333, 0.3694], ["Ga", 0.3333, 0.6667, 0.3694], ["Ga", 0.3333, 0.1667, 0.3694], ["Ga", 0.5, 0.5, 0.3694], ["Ga", 0.6667, 0.8333, 0.3694], ["Ga", 0.5, 0.0, 0.3694], ["Ga", 0.6667, 0.3333, 0.3694], ["Ga", 0.8333, 0.6667, 0.3694], ["Ga", 0.8333, 0.1667, 0.3694], ["N", 0.1667, 0.6667, 0.356], ["N", 0.3333, 1.0, 0.356], ["N", 0.1667, 0.1667, 0.356], ["N", 0.3333, 0.5, 0.356], ["N", 0.5, 0.8333, 0.356], ["N", 0.5, 0.3333, 0.356], ["N", 0.6667, 0.6667, 0.356], ["N", 0.8333, 1.0, 0.356], ["N", 0.6667, 0.1667, 0.356], ["N", 0.8333, 0.5, 0.356], ["N", 0.0, 0.8333, 0.356], ["N", 1.0, 0.3333, 0.356], ["H", 0.3333, 1.0, 0.3347], ["H", 0.1667, 0.1667, 0.3347], ["H", 0.3333, 0.5, 0.3347], ["H", 0.5, 0.8333, 0.3347], ["H", 0.6667, 0.6667, 0.3347], ["H", 0.6667, 0.1667, 0.3347], ["H", 0.8333, 0.5, 0.3347], ["H", 0.0, 0.8333, 0.3347], ["H", 1.0, 0.3333, 0.3347], ["Ga", 0.0051, 0.5025, 0.0025], ["Ga", 0.1705, 0.8391, 0.9983], ["Ga", 0.9962, 0.9964, 0.9964], ["Ga", 0.1724, 0.3343, 0.9982], ["Ga", 0.3329, 0.6674, 0.0014], ["Ga", 0.3319, 0.1663, 0.001], ["Ga", 0.5016, 0.505, 0.0013], ["Ga", 0.6652, 0.8326, 0.9993], ["Ga", 0.5038, 0.0016, 0.0005], ["Ga", 0.6608, 0.3316, 0.0008], ["Ga", 0.8358, 0.6691, 0.0025], ["Ga", 0.8355, 0.1689, 0.0019], ["N", 0.1693, 0.6731, 0.0136], ["N", 0.3367, 0.0006, 0.0133], ["N", 0.1623, 0.1624, 0.0124], ["N", 0.3327, 0.5015, 0.014], ["N", 0.5006, 0.8343, 0.0135], ["N", 0.4967, 0.3352, 0.014], ["N", 0.6694, 0.6701, 0.0142], ["N", 0.8334, 0.9981, 0.0131], ["N", 0.6667, 0.1683, 0.014], ["N", 0.8339, 0.4989, 0.0139], ["N", 0.0049, 0.8368, 0.013], ["N", 0.0056, 0.3356, 0.0133], ["Ga", 0.1674, 0.6686, 0.0545], ["Ga", 0.3336, 0.9997, 0.0542], ["Ga", 0.165, 0.1656, 0.0534], ["Ga", 0.3325, 0.4994, 0.0544], ["Ga", 0.5006, 0.8337, 0.0543], ["Ga", 0.4993, 0.3336, 0.0545], ["Ga", 0.6668, 0.6675, 0.0547], ["Ga", 0.8339, 0.9989, 0.0538], ["Ga", 0.6664, 0.1668, 0.0546], ["Ga", 0.833, 0.4996, 0.0547], ["Ga", 0.0017, 0.8352, 0.0539], ["Ga", 0.0015, 0.3334, 0.0543], ["N", 0.0, 0.5, 0.0677], ["N", 0.1667, 0.8333, 0.0677], ["N", 0.0, 0.0, 0.0677], ["N", 0.1667, 0.3333, 0.0677], ["N", 0.3333, 0.6667, 0.0677], ["N", 0.3333, 0.1667, 0.0677], ["N", 0.5, 0.5, 0.0677], ["N", 0.6667, 0.8333, 0.0677], ["N", 0.5, 0.0, 0.0677], ["N", 0.6667, 0.3333, 0.0677], ["N", 0.8333, 0.6667, 0.0677], ["N", 0.8333, 0.1667, 0.0677], ["Ga", 0.0, 0.5, 0.1086], ["Ga", 0.1667, 0.8333, 0.1086], ["Ga", 0.0, 0.0, 0.1086], ["Ga", 0.1667, 0.3333, 0.1086], ["Ga", 0.3333, 0.6667, 0.1086], ["Ga", 0.3333, 0.1667, 0.1086], ["Ga", 0.5, 0.5, 0.1086], ["Ga", 0.6667, 0.8333, 0.1086], ["Ga", 0.5, 0.0, 0.1086], ["Ga", 0.6667, 0.3333, 0.1086], ["Ga", 0.8333, 0.6667, 0.1086], ["Ga", 0.8333, 0.1667, 0.1086], ["N", 0.1667, 0.6667, 0.122], ["N", 0.3333, 1.0, 0.122], ["N", 0.1667, 0.1667, 0.122], ["N", 0.3333, 0.5, 0.122], ["N", 0.5, 0.8333, 0.122], ["N", 0.5, 0.3333, 0.122], ["N", 0.6667, 0.6667, 0.122], ["N", 0.8333, 1.0, 0.122], ["N", 0.6667, 0.1667, 0.122], ["N", 0.8333, 0.5, 0.122], ["N", 0.0, 0.8333, 0.122], ["N", 1.0, 0.3333, 0.122], ["Ga", 0.1667, 0.6667, 0.1629], ["Ga", 0.3333, 1.0, 0.1629], ["Ga", 0.1667, 0.1667, 0.1629], ["Ga", 0.3333, 0.5, 0.1629], ["Ga", 0.5, 0.8333, 0.1629], ["Ga", 0.5, 0.3333, 0.1629], ["Ga", 0.6667, 0.6667, 0.1629], ["Ga", 0.8333, 1.0, 0.1629], ["Ga", 0.6667, 0.1667, 0.1629], ["Ga", 0.8333, 0.5, 0.1629], ["Ga", 0.0, 0.8333, 0.1629], ["Ga", 1.0, 0.3333, 0.1629], ["N", 0.0, 0.5, 0.1763], ["N", 0.1667, 0.8333, 0.1763], ["N", 0.0, 0.0, 0.1763], ["N", 0.1667, 0.3333, 0.1763], ["N", 0.3333, 0.6667, 0.1763], ["N", 0.3333, 0.1667, 0.1763], ["N", 0.5, 0.5, 0.1763], ["N", 0.6667, 0.8333, 0.1763], ["N", 0.5, 0.0, 0.1763], ["N", 0.6667, 0.3333, 0.1763], ["N", 0.8333, 0.6667, 0.1763], ["N", 0.8333, 0.1667, 0.1763], ["Ga", 0.0, 0.5, 0.2172], ["Ga", 0.1667, 0.8333, 0.2172], ["Ga", 0.0, 0.0, 0.2172], ["Ga", 0.1667, 0.3333, 0.2172], ["Ga", 0.3333, 0.6667, 0.2172], ["Ga", 0.3333, 0.1667, 0.2172], ["Ga", 0.5, 0.5, 0.2172], ["Ga", 0.6667, 0.8333, 0.2172], ["Ga", 0.5, 0.0, 0.2172], ["Ga", 0.6667, 0.3333, 0.2172], ["Ga", 0.8333, 0.6667, 0.2172], ["Ga", 0.8333, 0.1667, 0.2172], ["N", 0.1667, 0.6667, 0.2306], ["N", 0.3333, 1.0, 0.2306], ["N", 0.1667, 0.1667, 0.2306], ["N", 0.3333, 0.5, 0.2306], ["N", 0.5, 0.8333, 0.2306], ["N", 0.5, 0.3333, 0.2306], ["N", 0.6667, 0.6667, 0.2306], ["N", 0.8333, 1.0, 0.2306], ["N", 0.6667, 0.1667, 0.2306], ["N", 0.8333, 0.5, 0.2306], ["N", 0.0, 0.8333, 0.2306], ["N", 1.0, 0.3333, 0.2306], ["H", 0.3333, 1.0, 0.2519], ["H", 0.1667, 0.1667, 0.2519], ["H", 0.3333, 0.5, 0.2519], ["H", 0.5, 0.8333, 0.2519], ["H", 0.6667, 0.6667, 0.2519], ["H", 0.6667, 0.1667, 0.2519], ["H", 0.8333, 0.5, 0.2519], ["H", 0.0, 0.8333, 0.2519], ["H", 1.0, 0.3333, 0.2519], ["N", 0.5106, 0.2511, 0.7092], ["N", 0.6852, 0.6685, 0.853], ["O", 0.9873, 0.6294, 0.8134], ["O", 0.2378, 0.6225, 0.8501], ["Ga", 0.5806, 0.4728, 0.8479], ["Ga", 0.6108, 0.706, 0.8876], ["Ga", 0.4759, 0.6666, 0.9442], ["O", 0.4901, 0.078, 0.8096], ["Ga", 0.4255, 0.4139, 0.7662], ["Ga", 0.3173, 0.9861, 0.6431], ["Ga", 0.3038, 0.0021, 0.8171], ["La", 0.6717, 0.6483, 0.6658], ["Ga", 0.9961, 0.8256, 0.6381], ["Ga", 0.1738, 0.669, 0.8182], ["Ga", 0.2902, 0.8827, 0.7566], ["N", 0.3752, 0.2615, 0.7917], ["O", 0.176, 0.5206, 0.7395], ["Ga", 0.846, 0.4717, 0.8311], ["N", 0.5758, 0.3963, 0.8879], ["La", 0.6096, 0.0139, 0.7739], ["Ga", 0.0263, 0.3325, 0.8114], ["O", 0.6737, 0.8541, 0.6294], ["N", 0.1558, 0.8198, 0.6266], ["Ga", 0.1921, 0.7767, 0.6958], ["Ga", 0.8501, 0.0181, 0.6387], ["Ga", 0.9954, 0.5117, 0.8934], ["La", 0.3728, 0.8423, 0.8747], ["N", 0.2226, 0.9691, 0.7807], ["O", 0.0842, 0.9257, 0.8985], ["O", 0.8982, 0.5666, 0.8681], ["Ga", 0.4765, 0.0706, 0.7007], ["O", 0.8986, 0.1556, 0.7914], ["O", 0.2736, 0.1098, 0.8473], ["Ga", 0.7955, 0.7953, 0.9439], ["O", 0.5748, 0.0961, 0.8679], ["O", 0.2096, 0.174, 0.6824], ["Ga", 0.239, 0.0929, 0.8865], ["O", 0.849, 0.4815, 0.917], ["O", 0.7646, 0.055, 0.9126], ["O", 0.2255, 0.8446, 0.8391], ["Ga", 0.3119, 0.6156, 0.7667], ["Ga", 0.9087, 0.4811, 0.6896], ["La", 0.9509, 0.8049, 0.8557], ["N", 0.1057, 0.241, 0.831], ["Ga", 0.9632, 0.0658, 0.8177], ["Ga", 0.2876, 0.2587, 0.6481], ["O", 0.8342, 0.6642, 0.622], ["Ga", 0.2829, 0.2633, 0.8251], ["O", 0.7779, 0.5091, 0.6704], ["O", 0.9829, 0.5079, 0.6226], ["N", 0.9699, 0.9666, 0.9557], ["O", 0.6667, 0.2645, 0.7681], ["N", 0.3831, 0.082, 0.9069], ["Ga", 0.1723, 0.6734, 0.9456], ["O", 0.8594, 0.309, 0.6747], ["N", 0.0449, 0.0355, 0.756], ["O", 0.2895, 0.7561, 0.7846], ["O", 0.8394, 0.6653, 0.9635], ["O", 0.6043, 0.4767, 0.7543], ["Ga", 0.9181, 0.0995, 0.7542], ["Ga", 0.5578, 0.2653, 0.7981], ["Ga", 0.4918, 0.7225, 0.7075], ["N", 0.6254, 0.0602, 0.6783], ["Ga", 0.5389, 0.2149, 0.8857], ["O", 0.9803, 0.9751, 0.6235], ["O", 0.9767, 0.9092, 0.8126], ["O", 0.5761, 0.8391, 0.8661], ["O", 0.6609, 0.3545, 0.9628], ["O", 0.8961, 0.3368, 0.8351], ["O", 0.4717, 0.9686, 0.6268], ["O", 0.8904, 0.7166, 0.7635], ["N", 0.9616, 0.2139, 0.7227], ["O", 0.7445, 0.9583, 0.7451], ["Ga", 0.1411, 0.6471, 0.6411], ["O", 0.5, 0.5303, 0.9635], ["N", 0.8232, 0.1554, 0.6246], ["Ga", 0.2363, 0.1421, 0.7642], ["O", 0.8437, 0.9725, 0.8478], ["O", 0.6469, 0.8523, 0.8004], ["N", 0.7731, 0.7242, 0.9075], ["O", 0.9335, 0.8077, 0.6734], ["N", 0.4523, 0.713, 0.6702], ["Ga", 0.0787, 0.9079, 0.9373], ["La", 0.2477, 0.4503, 0.874], ["Ga", 0.6448, 0.3516, 0.7359], ["O", 0.8353, 0.4499, 0.7253], ["Ga", 0.3657, 0.5455, 0.6454], ["O", 0.2201, 0.3583, 0.6282], ["O", 0.3958, 0.4202, 0.8453], ["O", 0.5171, 0.0074, 0.9603], ["Ga", 0.3748, 0.2989, 0.7029], ["N", 0.3074, 0.9505, 0.6818], ["O", 0.3416, 0.1549, 0.9627], ["Ga", 0.821, 0.147, 0.6946], ["O", 0.1246, 0.5, 0.7944], ["N", 0.6487, 0.8267, 0.9586], ["La", 0.4171, 0.3499, 0.9324], ["La", 0.0099, 0.1989, 0.9309], ["La", 0.9835, 0.5679, 0.7604], ["N", 0.3342, 0.1487, 0.6277], ["Ga", 0.1425, 0.3509, 0.7286], ["N", 0.2885, 0.312, 0.7375], ["Ga", 0.8198, 0.4962, 0.6346], ["Ga", 0.5435, 0.892, 0.6535], ["La", 0.7926, 0.1347, 0.8674], ["O", 0.0044, 0.3509, 0.893], ["O", 0.6793, 0.3218, 0.6246], ["O", 0.1877, 0.3267, 0.9603], ["La", 0.0243, 0.9925, 0.7027], ["O", 0.4288, 0.5629, 0.7824], ["O", 0.2151, 0.2355, 0.9013], ["O", 0.4567, 0.7472, 0.7427], ["O", 0.6402, 0.6929, 0.7112], ["O", 0.1449, 0.7737, 0.7329], ["Ga", 0.3719, 0.0242, 0.9443], ["N", 0.0932, 0.6088, 0.6788], ["O", 0.3228, 0.6687, 0.9621], ["La", 0.6757, 0.7212, 0.7606], ["O", 0.8302, 0.1609, 0.964], ["N", 0.6602, 0.4017, 0.8242], ["O", 0.0103, 0.5282, 0.9635], ["Ga", 0.6814, 0.0085, 0.9466], ["O", 0.5137, 0.5553, 0.6243], ["O", 0.1625, 0.6556, 0.9074], ["N", 0.1948, 0.8525, 0.9563], ["O", 0.8631, 0.0207, 0.6767], ["O", 0.285, 0.6333, 0.6238], ["O", 0.4048, 0.4256, 0.6722], ["Ga", 0.7518, 0.5495, 0.8966], ["Ga", 0.7187, 0.2022, 0.6477], ["Ga", 0.8311, 0.4968, 0.9538], ["O", 0.4527, 0.9935, 0.7382], ["Ga", 0.6669, 0.8111, 0.8351], ["Ga", 0.0241, 0.8811, 0.7771], ["N", 0.4378, 0.6065, 0.9071]]}, "definitions": "The barrier for holes is the channel's valence edge less the insulator's, and that for electrons is the insulator's conduction edge less the channel's. By our own rule, the glass's valence edge passes over one filled level for every 20 anions, which in oxides usually puts it 0.2 to 0.7 eV under the highest, and with nitrogen can put it further. Its conduction edge passes over up to as many empty levels that are spread over fewer than ten atoms.", "run_times": ["r²SCAN and HSE06 on the channel's crystal (4 atoms): 11 s on 16 vCPUs (Intel Xeon).", "melt, quench and vibrations of the glass with PET-MAD, 6 runs (115 atoms): 2,557 to 3,181 s each on 4 vCPUs (AMD EPYC).", "r²SCAN relaxation of the glass in the DFT code, 6 runs (115 atoms): 214 to 681 s each on 16 vCPUs (Intel Xeon).", "levels of the glass in the DFT code, once with HSE06 and twice with dielectric-dependent PBE0, 6 runs (115 atoms): 589 to 1,550 s each on 16 vCPUs (Intel Xeon).", "melt and quench of the insulator on the channel with PET-MAD, 10 runs (303 atoms): 1,294 to 3,641 s each on 16 vCPUs (AMD EPYC).", "r²SCAN relaxation of the stack in the DFT code, 10 runs (393 atoms): 434 to 1,323 s each on 16 vCPUs (Intel Xeon)."]}